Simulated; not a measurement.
{"formula": "Zn2SnGeN4", "space_group": "Pmn2_1", "property": "Seebeck coefficient against doping and temperature", "of": {"carriers": "holes"}, "method": {"name": "Boltzmann equation at a constant relaxation time, on HSE06's bands with spin–orbit coupling, as our own script fitted them to its levels and r²SCAN's", "program": "The DFT code and BoltzTraP2 26.3.1"}, "notes": ["BoltzTraP2 interpolated the bands from 137 k-points that symmetry leaves distinct, and misses further points near the edges by about 4 meV.", "Each mass is that of one parabolic band with as many holes and the same conductivity or Seebeck coefficient.", "The values without an axis are for grains of all orientations side by side.", "While one sign of carrier conducts, the coefficient depends on how the relaxation time changes with energy, and not on its length. The second set of values has scattering in proportion to the density of states, which in doped crystals missed measurements by more, nearly always falling short, and sometimes had the wrong sign.", "Doping only moves the Fermi level in the static crystal's bands, which is crude at 10²¹ per cm³. Phonon drag and polarons are left out, and whether the crystal can be so doped or so heated isn't calculated."], "caution": "Some of these results are doubtful; see the notes after them.", "values": {"net_doping_per_cm3": [1e+18, 1e+19, 1e+20, 1e+21], "seebeck_coefficient_microvolt_per_K": {"300 K": [516, 321, 145, 65], "600 K": [632, 435, 248, 124], "900 K": [718, 520, 328, 173]}, "seebeck_coefficient_with_scattering_by_density_of_states_microvolt_per_K": {"300 K": [453, 259, 92, 13], "600 K": [552, 355, 168, 44], "900 K": [618, 420, 228, 79]}, "seebeck_coefficient_by_axis_microvolt_per_K": {"a": {"300 K": [505, 309, 132, 54], "600 K": [611, 414, 227, 112], "900 K": [697, 499, 308, 163]}, "b": {"300 K": [555, 359, 179, 74], "600 K": [674, 476, 285, 135], "900 K": [748, 550, 355, 182]}, "c": {"300 K": [547, 351, 173, 82], "600 K": [673, 476, 286, 141], "900 K": [750, 552, 358, 184]}}, "conductivity_over_relaxation_time_1e18_per_ohm_m_s": {"300 K": [0.031, 0.31, 2.7, 18], "600 K": [0.024, 0.24, 2.3, 18], "900 K": [0.021, 0.21, 2.0, 18]}, "conductivity_over_relaxation_time_by_axis_1e18_per_ohm_m_s": {"a": {"300 K": [0.071, 0.69, 5.8, 29], "600 K": [0.048, 0.48, 4.4, 29], "900 K": [0.038, 0.37, 3.6, 29]}, "b": {"300 K": [0.011, 0.11, 1.2, 13], "600 K": [0.012, 0.12, 1.2, 13], "900 K": [0.012, 0.12, 1.2, 13]}, "c": {"300 K": [0.012, 0.12, 1.2, 13], "600 K": [0.012, 0.12, 1.2, 13], "900 K": [0.012, 0.12, 1.2, 13]}}, "fermi_level_below_the_valence_band_top_eV": {"300 K": [-0.09, -0.03, 0.04, 0.21], "600 K": [-0.25, -0.13, 0.0, 0.19], "900 K": [-0.44, -0.26, -0.07, 0.15]}, "conductivity_mass_in_electron_masses": {"300 K": [0.9, 0.92, 1.0, 1.5], "600 K": [1.2, 1.2, 1.2, 1.5], "900 K": [1.4, 1.4, 1.4, 1.6]}, "seebeck_mass_in_electron_masses": {"300 K": [1.2, 1.2, 1.3, 2.2], "600 K": [1.5, 1.5, 1.6, 2.4], "900 K": [1.9, 1.9, 2.0, 2.5]}, "highest_power_factor_over_relaxation_time_1e10_W_per_m_K2_s": {"300 K": 7.7, "600 K": 28, "900 K": 54}, "doping_at_that_power_factor_per_cm3": {"300 K": 1e+21, "600 K": 1e+21, "900 K": 1e+21}, "seebeck_coefficient_at_that_power_factor_microvolt_per_K": {"300 K": 65, "600 K": 124, "900 K": 173}, "with_a_coefficient_of_at_least_100_microvolt_per_K": {"highest_power_factor_over_relaxation_time_1e10_W_per_m_K2_s": {"300 K": 5.7}, "doping_at_that_power_factor_per_cm3": {"300 K": 1e+20}, "seebeck_coefficient_at_that_power_factor_microvolt_per_K": {"300 K": 145}}, "gap_of_these_bands_eV": 1.94}, "structure": {"cell": {"a": 6.487, "b": 5.702, "c": 5.335}, "sites": [["Zn", "4b", 0.2492, 0.166, 0], ["Sn", "2a", 0, 0.3411, 0.5004], ["Ge", "2a", 0, 0.672, 0.0017], ["N", "2a", 0, 0.3608, 0.8885], ["N", "2a", 0, 0.6741, 0.3506], ["N", "4b", 0.2339, 0.8284, 0.8833]], "relaxed_in": "r²SCAN", "starting_structure": "a calculated one from the Alexandria database"}, "ground_state": {"method": "r²SCAN", "program": "dft", "energy_above_hull_meV_per_atom": 11, "magnetic_order": "none"}, "notes_on_the_results": {"notes": ["The bands are r²SCAN's, corrected by a fit to HSE06's own levels at 38 k-points. Near the edges the fit misses a point that is left out of it by about 3 meV, on average.", "The bands have a gap of 1.94 eV, against a gap of 1.03 eV in r²SCAN with spin–orbit coupling.", "Within 0.3 eV of their top, the valence bands have maxima at Γ (one valley), at Γ (one valley, 0.18 eV lower) and at Γ (one valley, 0.21 eV lower).", "The highest power factor is sought among the dopings of 10¹⁷ to 10²¹ per cm³ that give the coefficient the carriers' own sign, and leave the Fermi level within 0.5 eV of the gap. At 300, 600 and 900 K it is still rising at one of those limits. At 300 K its coefficient is under 100 μV/K in size, so the carriers' own conduction of heat would leave a poor thermoelectric.", "The remaining notes are on the crystal's structure and ground state.", "At its size, the gap in r²SCAN is typically 20 to 40% too narrow, by our tests, and can be under half the real one."], "on_the_method": {"known_error": "In our only tests with gaps over 1 eV in r²SCAN, on three oxides and TiCoSb, whose gaps reach 2.2 eV, it fell short of all 14 measured coefficients, typically by a third."}}, "run_times": {"this_property": ["r²SCAN+SOC single point with band energies, 6 runs (16 atoms, 48 k-points): from 16 s (bands at 8 k-points) to 55 s (bands at 72 k-points) on 16 vCPUs (AMD EPYC), summing to 3.1 min.", "Gaussian-process model of a hybrid's correction to the bands, 3 runs: 1 to 2 s each on 4 vCPUs (AMD EPYC), summing to 5 s.", "HSE06+SOC single point with band energies, 3 runs (16 atoms, 3×3×3 k-mesh, light settings): from 3.1 min (bands at 9 k-points) to 4.3 min (bands at 12 k-points) on 16 vCPUs (AMD EPYC), summing to 11 min.", "BoltzTraP2, band interpolation and Boltzmann transport (16 atoms, 14 bands, 137 irreducible k-points): 14 s on 4 vCPUs (AMD EPYC).", "BoltzTraP2, band interpolation and search for valleys (16 atoms, 14 bands, 137 irreducible k-points): 13 s on 4 vCPUs (AMD EPYC).", "Together these used 3.7 vCPU-hours."]}}